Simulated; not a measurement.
{"film": "amorphous InGaZnO₄ of low density (4.75 g/cm³)", "defect": "one H in an oxygen vacancy", "method": "Plane-wave PAW DFT in VASP 6.6.1, with the potentials In_d, Ga_d_GW, Zn, O and H, at 450 eV, in a periodic amorphous cell of about 72 metal atoms, made self-consistent at the one k-point (¼, ¼, ¼). Each run begins with a rough one in PBEsol, which in a charged cell gives a BRMIX warning, as it starts from neutral atoms. Every run is a single point at a structure that r²SCAN relaxed in our DFT code, in a cell that a learned potential had quenched. A defect's structure is a minimum from a search about one site. It needn't be the lowest there, nor its charge the stable one. The cell has one defect for about 100 O, and a uniform background cancels any charge. Its O are matched to the perfect film's by the least movement, which also names any vacant site, and a distance from the defect is from the nearest of that site and its H. r²SCAN and LAK are meta-GGAs, and HSE06 is a screened hybrid. A quadrupole coupling, as NMR sees it, is C_Q = eQV_zz/h, where V_zz is the largest principal value in size of the electric field gradient at the nucleus, with the atoms at rest and no spin. η is that tensor's asymmetry, from 0 to 1, and near 1 the sign of C_Q means little. Q is 2.85783 for ²H, −25.58 for ¹⁷O, 772 for ¹¹⁵In, 107 for ⁷¹Ga and 122 for ⁶⁷Zn, in mb (Pyykkö, Mol. Phys. 116, 1328, 2018), the last good to 8%. The cores are frozen, so their polarisation is left out. The atoms described are any H, any hydroxyl's O, the nearest metal to any H on metal and, where electrons are trapped, the nearby metal or pair of metals whose spheres gain most s electrons in r²SCAN. Beside an H, those must also match the metals that hold the electrons in our DFT code. If that leaves no O or no metal, the most changed one is added, which is that within 4 Å whose 1s level the defect moves most, up or down. In, Ga and Zn count as bonded to O within 2.65, 2.35 and 2.5 Å, and to H within 2.45, 2.2 and 2.25, and H to O within 1.3.", "film's_making": "The film is modelled by 8 cubic, periodic and stoichiometric cells of 168 atoms, with no surface and no hydrogen of their own. A learned potential cooled each from a melt, at 10 K/ps from 1,900 to 700 K, in a swollen box that it then released, which left it less dense, with wider voids. r²SCAN relaxed the cells to zero pressure, though a cube keeps a shear stress of about 1 GPa, and aged them: it put a vacancy (neutral, and +2) or a proton at each O, or a hydride beside each metal atom, relaxed, undid that and relaxed again, and kept any form that was over 0.04 eV lower with no O–O or metal–metal bond. A wider search can still find lower ones. A sputtered or ALD film isn't made so, and its structure may differ.", "known_errors": "Against PySCF's r²SCAN with all electrons in 11 small molecules, the gradients at In, Ga and Zn were on average 10 to 12% too small with the usual potentials, and 2 to 4% with semicore ones, which free the next s and p shells. With either they were about 4% too small at O, and 3% too large at H. In four cells of amorphous InGaZnO₄, semicore potentials raised In's by 10%, Ga's by 9% and Zn's by 4%. No value here is corrected for that. In five defects' cells with the usual potentials, a cutoff of 600 eV or four k-points moved an element's in r²SCAN by under 1% on average. No larger cell was tried, and no second code has repeated a film.", "lab_check": "Against seven measured couplings of Zn, Ga and O in crystalline oxides and hydroxides, r²SCAN's median miss was 20%, which misses our bar of 15%, LAK's 20% and HSE06's 18%. r²SCAN's were 20 to 26% too small at three Ga, 43% at the one Zn, and up to 17% too large at three O. With semicore potentials, which we tried afterwards, its median miss was 18%. We found none at In or H, or in a film.", "series": "Quadrupole couplings: single H atoms in oxygen vacancies in amorphous InGaZnO₄ of low density (4.75 g/cm³)", "cell": {"name": "cell 8, site 99", "atoms_with_no_defect": "In24 Ga24 Zn24 O96", "side_Å": 13.98, "film's_density_g/cm³": 4.75}, "charge": "−1", "hydrogen_is": "H on metal", "metals_about_the_vacant_site_in_the_perfect_film": "In2GaZn", "atoms_within_4_Å_of_the_defect_or_described_below,_by_their_numbers_in_this_cell,_xyz_in_Å": "the vacant site: 0.08 0.16 -0.25; H 167: 0.00 0.00 0.00; Ga 42: -1.35 0.71 0.46; Zn 50: -1.00 -0.26 -2.57; In 6: 1.83 -1.20 -1.65; O 131: -0.34 -1.93 -1.93; O 166: -2.52 0.11 -1.03; O 78: -1.25 2.50 0.54; O 160: -2.12 -0.13 1.97; O 132: 1.04 0.22 -3.04; In 16: 2.34 0.62 1.71; O 84: 0.58 1.43 2.63; O 125: -0.61 -3.18 0.88; Zn 57: 1.28 2.10 -2.75; Zn 61: -1.55 -2.11 2.19; O 165: 3.41 -0.01 -1.00; O 144: 2.30 -2.56 -0.11; O 127: 0.13 -1.69 3.14; Ga 47: -1.18 -3.27 -0.83; Ga 28: -0.95 3.72 -0.74; Ga 38: 0.29 0.02 3.76; O 147: 0.51 3.61 -1.92; O 85: 3.08 2.44 0.74; O 77: -1.80 1.10 -3.58", "about_this_form": ["A wider search in r²SCAN has since found a lower form at this site and charge.", "In r²SCAN this form's highest filled level lies over the conduction edge or within 0.3 eV of it, so in a larger cell the band may take its electrons.", "The perfect film here is a lower form of the cell, to which the search for this defect led.", "Its H is bonded as at charge +1, and metals nearby trap the two further electrons. Except in Ga-rich films with no In, such forms nearly always lie over their site's form at +1 in HSE06, even with the Fermi level at the conduction edge.", "The film doesn't go back once this defect is undone, so its changes include a lasting rearrangement."], "nuclei": [{"nucleus": "²H of atom 167", "is": "an H on metal", "neighbours_(and_how_many_O_each_metal_has)": "Ga at 1.59 Å (3 O); nearest O at 2.72 and 2.75 Å", "C_Q_MHz": {"r²SCAN": 0.07, "LAK": 0.073, "HSE06": 0.071}, "η": {"r²SCAN": 0.06, "LAK": 0.07, "HSE06": 0.06}}, {"nucleus": "¹⁷O of atom 78", "is": "the most changed O within 4 Å", "neighbours_(and_how_many_O_each_metal_has)": "Ga at 1.79 Å (4 O), Ga at 1.80 Å (3 O)", "from_the_defect_Å": 2.81, "in_the_perfect_film": "Ga at 1.84 Å (4 O), Ga at 1.88 Å (4 O), In at 2.29 Å (5 O)", "moved_from_there_Å": 0.23, "in_the_perfect_film_in_r²SCAN": {"C_Q_MHz": -4.83, "η": 0.6}, "C_Q_MHz": {"r²SCAN": -6.45, "LAK": -6.06, "HSE06": -6.69}, "η": {"r²SCAN": 0.62, "LAK": 0.61, "HSE06": 0.61}}, {"nucleus": "⁷¹Ga of atom 42", "is": "the nearest metal to an H on metal", "neighbours": "O at 1.80, 1.89 and 1.99 Å; H at 1.59 Å; nearest metal Zn at 3.20 Å", "from_the_defect_Å": 1.59, "in_the_perfect_film": "O at 1.83, 1.87, 1.88 and 1.88 Å; nearest metal In at 2.92 Å", "moved_from_there_Å": 0.29, "in_the_perfect_film_in_r²SCAN": {"C_Q_MHz": 12.9, "η": 0.65}, "C_Q_MHz": {"r²SCAN": 23.1, "LAK": 23.0, "HSE06": 24.0}, "η": {"r²SCAN": 0.68, "LAK": 0.67, "HSE06": 0.69}}, {"nucleus": "¹¹⁵In of atom 16", "is": "a metal with a share of the trapped electrons", "neighbours": "O at 2.15, 2.19 and 2.33 Å; nearest metal In at 2.87 Å", "from_the_defect_Å": 2.96, "in_the_perfect_film": "O at 2.10, 2.10, 2.11, 2.20 and 2.29 Å; nearest metal Ga at 2.92 Å", "moved_from_there_Å": 2.17, "s_electrons_gained_in_r²SCAN": 0.29, "in_the_perfect_film_in_r²SCAN": {"C_Q_MHz": 291, "η": 0.3}, "C_Q_MHz": {"r²SCAN": 271, "LAK": 274, "HSE06": 287}, "η": {"r²SCAN": 0.9, "LAK": 0.99, "HSE06": 0.96}}], "other_atoms_within_4_Å": {"columns": "the atom (and its neighbours), its distance from the defect in Å, C_Q in MHz in the perfect film in r²SCAN, the same here in r²SCAN, LAK and HSE06, and η here in r²SCAN", "rows": ["Zn 50 (4 O, was 5 O) 2.59 -35.0 -40.6 -40.8 -42.4 0.95", "In 6 (5 O, was 6 O) 2.62 162 252 249 265 0.04", "O 131 (InGaZn2) 2.71 -2.42 2.20 2.00 2.31 0.89", "O 166 (In2GaZn) 2.71 3.05 -2.60 -2.46 -2.74 0.92", "O 160 (Ga2Zn) 2.90 5.18 5.29 4.99 5.45 0.55", "O 132 (In2Zn2) 2.95 2.45 2.48 2.38 2.62 0.43", "O 84 (InGaZn) 3.05 6.15 4.48 4.30 4.49 0.50", "O 125 (InGaZn) 3.36 5.55 5.60 5.11 5.81 0.16", "Zn 57 (4 O) 3.39 -20.6 -30.3 -30.5 -31.9 0.68", "Zn 61 (4 O) 3.41 22.5 19.4 19.7 19.5 0.58", "O 165 (In2Ga) 3.42 4.51 5.03 4.63 5.44 0.59", "O 144 (In3) 3.45 5.49 5.25 4.79 5.60 0.67", "O 127 (Ga2Zn) 3.56 5.03 4.76 4.44 4.96 0.77", "Ga 47 (4 O) 3.57 16.5 19.1 19.1 20.0 0.40", "Ga 28 (4 O) 3.73 21.3 -25.4 -25.3 -26.7 0.74", "Ga 38 (4 O) 3.77 -19.8 -18.6 -18.6 -19.3 0.62", "O 147 (InGaZn) 3.86 4.53 5.18 4.79 5.38 0.71", "O 85 (InGaZn) 3.90 5.23 3.80 3.54 -3.95 0.96", "O 77 (In2Zn) 3.93 4.77 4.58 4.14 4.84 0.87"]}, "run_times": ["r²SCAN ground state, with core levels and field gradients, in VASP, 2 runs (168 atoms): 540 to 846 s each on 16 vCPUs (Intel Xeon).", "LAK ground state, with core levels and field gradients, in VASP (168 atoms): 1,260 s on 16 vCPUs (AMD EPYC).", "HSE06 ground state, with core levels and field gradients, in VASP (168 atoms): 3,801 s on 16 vCPUs (Intel Xeon)."]}